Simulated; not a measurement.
{"formula": "BaFe4InO7", "space_group": "P2_1", "property": "surface energy and band edges", "of": {"face": "(0 0 1)", "termination": "O, with Fe at 0.43 Å, O at 0.54 Å and Fe at 1.73 Å beneath it as cut"}, "method": {"name": "r²SCAN+U (U = 2.5 eV on Fe) on a slab, with HSE06 for the band edges that are marked so", "program": "dft", "known_error": "Magnets with a gap are untested, and on ten faces of other crystals ionisation energies were on average 0.8 eV too low in r²SCAN and 0.4 eV off in HSE06, and up to 1.7 and 1.1 too low. No slab in those tests had a U."}, "notes": ["The slab was started in the crystal's magnetic order, and no other was tried at the face.", "The band edges are the crystal's own, and leave out the face's states in the gap.", "The moments are sizes, for each element's outermost atoms, however deep those lie. Each is within a sphere whose radius is about 0.4 of its atom's shortest bond, so a change in that bond at the face changes the value by that alone.", "The cut isn't flat, but goes round some atoms.", "The cut breaks 7.2 In–O (2.16 to 2.18 Å), 3.6 Ba–O (2.78 Å) and 3.6 Fe–O (2.01 Å) bonds per nm², besides 3.6 Ba–O (3.47 Å) contacts, for the two new faces together.", "The slab is bare and stoichiometric. A learned potential (PET-OMat) chose its cut and starting positions, from which r²SCAN+U relaxed it, with its middle held. A reconstruction may have been missed.", "The remaining notes are on the crystal's structure and ground state.", "In our tests on oxides, the gap in r²SCAN with a U missed measured ones by 0.5 eV on average, and was about as often too wide as too narrow.", "r²SCAN+U can choose the wrong magnetic order, or give one to a crystal that really has none.", "With a U, an order of the d orbitals can distort a crystal far more than it really does."], "caution": "Some of these results are doubtful; see the notes after them.", "structure": {"cell": {"a": 6.211, "b": 8.991, "c": 6.247, "beta": 90.75}, "sites": [["Ba", "2a", 0.2363, 0, 0.271], ["Fe", "2a", 0.0023, 0.8733, 0.758], ["Fe", "2a", 0.2441, 0.6266, 0.9932], ["Fe", "2a", 0.2646, 0.6269, 0.5052], ["Fe", "2a", 0.4774, 0.8704, 0.7836], ["In", "2a", 0.2495, 0.2472, 0.7424], ["O", "2a", 0.0285, 0.7572, 0.4761], ["O", "2a", 0.0565, 0.2245, 0.0253], ["O", "2a", 0.2264, 0.4961, 0.7418], ["O", "2a", 0.2456, 0.0065, 0.7157], ["O", "2a", 0.2622, 0.5044, 0.2616], ["O", "2a", 0.4615, 0.7773, 0.0614], ["O", "2a", 0.4673, 0.2286, 0.466]], "relaxed_in": "r²SCAN+U (U = 2.5 eV on Fe)", "starting_structure": "a calculated one from the Materials Cloud three-dimensional crystals database, as copied in the data set Massive Atomic Diversity", "slab": {"atoms": 78, "thickness_A": 18.7, "surface_cell": {"a": 6.21, "b": 8.99, "gamma": 90.0}}}, "values": {"surface_energy_J_per_m2": 0.92, "ionisation_energy_eV": 5.05, "electron_affinity_eV": 3.97, "ionisation_energy_hse06_eV": 5.25, "electron_affinity_hse06_eV": 3.69, "gap_at_face_eV": 0.86, "filled_surface_states_above_valence_top_eV": 0.22, "tensile_surface_stress_averaged_over_directions_N_per_m": -0.7, "outer_atoms_move_out_from_slab_middle_A": {"O": -0.48}, "moment_within_spheres_of_topmost_atoms_μB": {"Fe": 3.14}, "their_moment_within_spheres_in_the_crystal_μB": {"Fe": 3.22}}, "ground_state": {"method": "r²SCAN+U", "program": "dft", "energy_above_hull_meV_per_atom": 41, "magnetic_order": "ferrimagnetic"}, "notes_on_the_results": {"notes": ["Those differ slightly, which adds to the error of any difference between the runs, and can by itself fail a check.", "In HSE06 the crystal and the slab may have their open shells in different states, so its band edges are less sure.", "In the slab's middle, the orbitals that have a U started from the crystal's own filling. Near its faces they went on from a thinner slab's, which had started from that too. The free atoms were slightly shaken. Some or all of the outer Fe ions ended in another filling than the crystal's. The outer ions' other fillings weren't searched, and one may lie lower.", "Another cut of this face gives 1.02 J/m².", "The remaining notes are on the crystal's structure and ground state.", "The crystal's relaxation began in space group F-43m with 13 atoms in the primitive cell, and didn't keep that symmetry.", "The lowest calculated mixture of competing phases rests on the fitted energy of Fe, with which that metal's compounds are usually off by 0.1 eV for each of its atoms, and seldom by over 0.3. Alloys and other metal-rich compounds of Fe are left out in r²SCAN+U, and one of them might lower the mixture."]}, "run_times": {"this_property": ["The learned potential PET-OMat, first guess at the structure, which DFT may not use (26 atoms): 8 s on 4 vCPUs (AMD EPYC).", "The learned potential PET-OMat, screening and relaxations of candidate slabs, 4 runs: from 62 s (at most 96 atoms, 1 face) to 4.7 min (at most 96 atoms, 11 faces) on 16 vCPUs (Intel Xeon), summing to 9.3 min.", "r²SCAN+U single point, with its SCF unconverged, 4 runs (spin-polarised, cell with vacuum): from 37 min (104 atoms, 8 k-points) to 76 min (78 atoms, 45 k-points) on 32 vCPUs, summing to 3.6 h.", "r²SCAN+U single point, with its SCF unconverged, 2 runs (78 atoms, 8 k-points, spin-polarised, cell with vacuum): 27 to 54 min each on 16 vCPUs (Intel Xeon).", "r²SCAN+U single point, out of memory, 2 runs (spin-polarised, cell with vacuum): 8 s (104 atoms, 8 k-points) and 14 s (78 atoms, 45 k-points) on 32 vCPUs.", "r²SCAN+U single point, out of memory (78 atoms, 8 k-points, spin-polarised, cell with vacuum): 10 s on 16 vCPUs (Intel Xeon).", "r²SCAN+U relaxation in a fixed cell, 5 runs (spin-polarised): from 46 s (26 atoms, 48 k-points, 7 steps) to 7.4 min (52 atoms, 6 k-points, cell with vacuum, 7 steps) on 16 vCPUs, summing to 18 min.", "r²SCAN+U single point, 9 runs (spin-polarised): from 13 s (26 atoms, 48 k-points) to 9.0 min (26 atoms, 585 k-points) on 16 vCPUs, summing to 18 min.", "r²SCAN+U single point with band energies, 2 runs (78 atoms, 12 k-points, bands at 20 k-points, spin-polarised, cell with vacuum): 2.7 to 7.9 min each on 16 vCPUs.", "r²SCAN+U single point with band energies (26 atoms, 24 k-points, bands at 1 k-point, spin-polarised): 56 s on 4 vCPUs (Intel Xeon).", "HSE06 single point with band energies, 2 runs (26 atoms, 24 k-points, bands at 1 k-point, spin-polarised): 1.7 to 4.6 min each on 16 vCPUs (Intel Xeon).", "PBEsol+U single point, 2 runs (26 atoms, 8 k-points, spin-polarised): 22 to 26 s each on 4 vCPUs (AMD EPYC).", "PBEsol+U search for the lowest filling of the orbitals (26 atoms, 8 k-points, spin-polarised, light settings): 4.1 min on 4 vCPUs (AMD EPYC).", "HSE06 single point, with its SCF unconverged, 2 runs (52 atoms, 4 k-points, spin-polarised, cell with vacuum): 5.9 to 8.6 min each on 16 vCPUs (AMD EPYC).", "HSE06 single point, 2 runs (52 atoms, 4 k-points, spin-polarised, cell with vacuum): 2.7 to 4.2 h each on 16 vCPUs (Intel Xeon).", "r²SCAN+U single point, 3 runs (78 atoms, spin-polarised, cell with vacuum): from 23 min (8 k-points) to 58 min (45 k-points) on 32 vCPUs, summing to 2.3 h.", "Together these used 340 vCPU-hours.", "These runs were for 5 cuts of its faces together."]}}